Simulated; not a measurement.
{"formula": "Rb2PaUTe4", "space_group": "P2/m", "property": "electric field gradients and quadrupole couplings", "method": {"name": "r²SCAN+rVV10", "program": "dft", "known_error": "In our tests on 74 crystals, none a known magnet or with a U, 83 quadrupole couplings lay typically 10% from the measured ones, but small ones can be far off, and in four salts with nearly degenerate d orbitals Fe's Mössbauer splittings were mostly 1.6 to 3 times too large."}, "notes": ["The gradients are for atoms at rest. Vzz is the tensor's principal value of largest size. A coupling is the size of eQVzz/h, for the isotope's tabulated quadrupole moment Q (Stone, IAEA, INDC(NDS)-0833, 2021). A site's number counts its element's sites in the structure's order.", "Spin–orbit coupling is left out, which can move the gradients at and beside Pa, U and Te. In our tests it moved some heavy elements' by next to nothing, and Bi's in Bi₂Se₃ by over half.", "The gradients are those of the magnetic state, whose order, uneven filling of the orbitals or slight distortion can give a site a gradient or an asymmetry that the structure's symmetry forbids. Where it makes a site's atoms differ, the largest is given. An NQR line leaves out the hyperfine field of that order, which would split it.", "The remaining notes are on the crystal's structure and ground state.", "Few compounds of Pa have been made, so a missing competing phase is likelier than usual.", "A partly filled 5f shell has several states in r²SCAN, and a calculation can end in one that is up to 0.1 eV per atom above the lowest, with another gap and another ranking of the magnetic orders. In our tests, r²SCAN's volumes for metals with moments on uranium, plutonium or americium ran from 6% too small to 15% too large.", "The ground state's moments on protactinium and uranium are the spins alone, without the orbital moments that spin–orbit coupling brings. The real moments on protactinium and uranium, and their order, may be quite different, and in many such metals they vanish.", "DFT can miss strong correlation in the 5f bands of protactinium and uranium, so the real states at the Fermi level may be quite different.", "r²SCAN+rVV10 can give a metal moments that are too large, or that the real one lacks, and can choose the wrong order."], "caution": "Some of these results are doubtful; see the notes after them.", "structure": {"cell": {"a": 7.845, "b": 4.473, "c": 8.959, "beta": 106.51}, "sites": [["Rb", "1a", 0, 0, 0], ["Rb", "1e", 0.5, 0.5, 0], ["Pa", "1f", 0, 0.5, 0.5], ["U", "1g", 0.5, 0, 0.5], ["Te", "2m", 0.2351, 0, 0.7092], ["Te", "2n", 0.2606, 0.5, 0.2907]], "relaxed_in": "r²SCAN+rVV10", "starting_structure": "a calculated one from the Alexandria database"}, "values": {"sites": {"Rb1": {"Vzz_1e21_V_per_m2": -3.41, "asymmetry": 0.02, "Vzz_axis": "at 46° to its shortest bond (to Te)", "isotope": "87Rb", "quadrupole_coupling_size_MHz": 11.0, "highest_NQR_line_MHz": 5.51}, "Rb2": {"Vzz_1e21_V_per_m2": -3.3, "asymmetry": 0.03, "Vzz_axis": "at 45° to its shortest bond (to Te)", "isotope": "87Rb", "quadrupole_coupling_size_MHz": 10.7, "highest_NQR_line_MHz": 5.33}, "Pa": {"Vzz_1e21_V_per_m2": null}, "U": {"Vzz_1e21_V_per_m2": null}, "Te1": {"Vzz_1e21_V_per_m2": -1.0, "asymmetry": 0.24}, "Te2": {"Vzz_1e21_V_per_m2": 1.09, "asymmetry": 0.78}}}, "ground_state": {"method": "r²SCAN+rVV10", "program": "dft", "energy_above_hull_meV_per_atom": 8, "magnetic_order": "antiferromagnetic", "kind_of_order_is_decided_in_this_method": false}, "notes_on_the_results": {"notes": ["In 10²¹ V/m², Vzz comes out as +6.81 (asymmetry 0.90) at Pa and −2.38 (asymmetry 0.42) at U. That isn't given as a value, since the f shell may be partly filled, and this calculation can't be relied on for which of its orbitals are filled.", "At Te1 and Te2, a coarser mesh of k-points may change the gradient by up to a quarter, or by 0.04 × 10²¹ V/m² where it is small.", "Where the asymmetry is near 1, Vzz's sign and axis say little.", "The remaining notes are on the crystal's structure and ground state.", "The magnetic order is undecided, since the lowest states are too close to rank with confidence.", "Spin–orbit coupling takes the ground state's density of states at the Fermi level from 0.29 to 0.37 per eV per atom."]}, "run_times": {"this_property": ["r²SCAN+rVV10 single point with electric field gradients, 2 runs (16 atoms, spin-polarised): 4.0 min (144 k-points) and 7.2 min (294 k-points) on 16 vCPUs (Intel Xeon)."]}}